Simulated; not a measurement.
{"formula": "Na2LiAlH6", "space_group": "Fm-3m", "property": "point defect", "of": {"defect": "Al vacancy"}, "method": {"name": "r²SCAN supercell at one k-point, searched from several starting structures in PBEsol, corrected for its size, and set against HSE06's band edges", "program": "VASP 6.6.1, with our DFT code for the band edges and the permittivity, and pydefect 0.10.1 for the correction"}, "notes": ["Only the nearest neighbours are listed, so longer bonds may be left out.", "The remaining notes are on the crystal's structure and ground state.", "The gap in r²SCAN is typically 20 to 30% too narrow, by our tests."], "caution": "Some of these results are doubtful; see the notes after them.", "values": {"stable_charges": null, "transition_levels": null, "formation_energy_with_fermi_level_at_valence_band_top_eV": null, "formation_energy_with_fermi_level_in_mid_gap_eV": null}, "structure": {"cell": {"a": 7.29}, "sites": [["Na", "8c", 0.25, 0.25, 0.25], ["Li", "4a", 0, 0, 0], ["Al", "4b", 0.5, 0.5, 0.5], ["H", "24e", 0.2617, 0, 0]], "relaxed_in": "r²SCAN", "starting_structure": "a calculated one from the Materials Project"}, "ground_state": {"method": "r²SCAN", "program": "our DFT code", "energy_above_hull_meV_per_atom": 0, "magnetic_order": "none"}, "notes_on_the_results": {"notes": ["Charges from +1 to −3 were calculated, in a supercell of 80 atoms whose images lie 10.3 Å apart. There, at one mean-value k-point, away from Γ, VASP relaxed 22 defect structures with PBEsol, and then, with r²SCAN, the best at each charge that the defect held. A relaxation stops, often at its first step in the second functional, once it is predicted to gain under 4 meV more in the first or 8 meV in the second, and that gain is counted. One that runs out of steps may have up to 50 meV left. The size correction (after Kumagai and Oba) uses a static permittivity of 11.8.", "The band edges are HSE06's, by our DFT code, 3.8 eV apart. Aligned by the mean electrostatic potential, HSE06's valence-band top lies 0.37 eV below r²SCAN's, and its conduction-band bottom 0.05 eV above r²SCAN's, whose gap is 3.36 eV with the supercell's settings. Unless it is said below, a deep level stays put while those edges move, so its depth changes by that edge's shift.", "The defect's levels aren't settled, since at a charge of −1, −2 and −3 the whole cell rearranged. Started from the same rearrangement, the perfect supercell falls by 0.34 eV in PBEsol, so at the search's rough settings the crystal itself isn't stable.", "The study goes on without counting those runs of the defect, so none of the numbers below is settled. That leaves no calculated state at a charge of −2, though one there may be stable. It may lie far lower, so any formation energy below may be far too high, and any charge beyond those that were calculated is a guess. Started from the distortion around one of the defect's states, the perfect supercell falls by 0.38 eV in PBEsol, and each state's energy may hold a gain of that kind. As the Fermi level rises through the gap, the defect's charge goes from +1 to −1, then −3. (+1/−1) lies 2.20 eV above the valence-band top and 1.59 eV below the conduction-band bottom. It takes more than one electron at once (negative U), and there the charge 0 lies 0.56 eV higher. (−1/−3) isn't settled: at a charge of −2, a state that holds its hole may be missing. Whatever that state's energy, the charges −1 and −3 cross 3.08 eV above the valence-band top and 0.71 eV below the conduction-band bottom. The charge of −1 may not be stable at all, since the state at a charge of −2 may lie lower.", "At a charge of −3, its 6 nearest H (at first 1.74 Å away) move about 0.25 Å outwards. At a charge of −1, its 6 nearest H (at first 1.74 Å away) move by up to 0.4 Å outwards and 0.4 Å inwards, and two H have formed a bond of 0.75 Å. At a charge of +1, one H atom nearby moves 1.4 Å, and then has 1 H at 0.76 Å, while 2 other H atoms move 0.9 to 1.3 Å, and 4 atoms have between them formed 2 H–H bonds of 0.77 Å.", "Formation energy, not settled: 2.81 eV with the Fermi level in mid-gap (0.92 eV at the valence-band top and 0.12 eV at the conduction-band bottom), with a chemical potential, counted from the element at 0 K, of 0.00 eV for Al, in equilibrium with elemental Al, solid LiH from the Materials Project and solid NaH from the Materials Project. By these energies the crystal can't form from H₂ at 1000 K and 1 bar (−0.71 eV for H), so the growth that needs the least of that gas is taken, whether or not it is the best.", "At a charge of −1, −2 and −3 at least one starting structure didn't settle, or rearranged the whole cell, and is left out. At a charge of −1 or above, the vacancy's holes can bond the anions around it in many ways. So further starting structures brought those anions together, or moved one towards the empty site. The most promising new structures, if any, were also relaxed in r²SCAN, and count where it finds them clearly lower. A still lower one isn't ruled out.", "These further numbers aren't settled. States at a charge of −1, −2 and −3 aren't counted, since the whole cell rearranged. If they are counted, then by r²SCAN's own states, at +1, 0, −1, −2 and −3, (+1/−1) lies 1.79 eV below the conduction-band bottom, the metastable (−2/−3) lies 1.78 eV below the conduction-band bottom, (−1/−3) lies 0.86 eV below the conduction-band bottom and the uncounted state at a charge of −2 misses being stable by 0.92 eV. A rearranged cell's energy may include the 0.34 eV that the perfect supercell gains too.", "Another form of this crystal is 4 meV per atom lower, so this one may be unstable to a distortion that this supercell can't hold."], "on_the_method": {"known_error": "This sort of defect wasn't checked systematically, but donors' levels deeper than 0.1 eV were 0.4 eV from measured ones on average, and anion vacancies' 0.6 eV; formation energies were 0.5 eV off for Schottky and Frenkel pairs, nearly all in halides, and a like calculation of neutral oxygen vacancies was 0.8 eV off."}}, "run_times": {"this_property": ["Our DFT code, r²SCAN single point (10 atoms, 5×5×5 k-mesh): 4 s on 4 vCPUs (AMD EPYC).", "Our DFT code, HSE06 single point (10 atoms, 4×4×4 k-mesh): 5 s on 16 vCPUs (AMD EPYC).", "Our DFT code, r²SCAN single point with band energies (10 atoms, 6×6×6 k-mesh, bands at 4 k-points): 5 s on 4 vCPUs (AMD EPYC).", "Our DFT code, r²SCAN DFPT Γ-point phonons, permittivity and Born charges with their ground state (10 atoms, 5×5×5 k-mesh, further k-points of its own for the field's response): 23 s on 4 vCPUs (AMD EPYC).", "pydefect, finite-size charge corrections, 25 runs: 2 to 3 s each on 4 vCPUs, summing to 55 s.", "Its runs, timed or not, include those on the perfect crystal, and any on an element, but not those behind its hull of competing phases."]}}